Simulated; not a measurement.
{"formula": "LiMnO2", "space_group": "Pmmn", "property": "band gap", "method": {"name": "HSE06, without phonons or spin–orbit coupling", "program": "dft", "known_error": "In our tests on 44 magnetic insulators of 3d metals, HSE06 missed the measured gap, mostly an edge of absorption, by 0.7 eV on average, and was usually too wide."}, "notes": ["Whether the gap is direct is judged in the zone of the magnetic cell, which is twice as large as the crystal's primitive cell and folds its bands.", "Excitations within a partly filled d shell can absorb light far below this gap.", "The remaining notes are on the crystal's structure and ground state.", "A real form can lie above another if it is made at high pressure or temperature. DFT can also misrank two forms, as r²SCAN puts rutile above anatase, and hcp Co above bcc.", "r²SCAN+U can choose the wrong magnetic order, or give one to a crystal that really has none."], "structure": {"origin_choice": 2, "cell": {"a": 2.81, "b": 4.575, "c": 5.731}, "sites": [["Li", "2a", 0.25, 0.25, 0.1169], ["Mn", "2a", 0.25, 0.25, 0.6354], ["O", "2b", 0.25, 0.75, 0.1402], ["O", "2b", 0.25, 0.75, 0.6]], "relaxed_in": "r²SCAN+U (U = 1.7 eV on Mn)", "starting_structure": "a measured one from the Crystallography Open Database"}, "values": {"band_gap_eV": 3.31, "gap_type": "indirect", "least_direct_gap_eV": 3.41, "sizes_of_the_largest_moments_within_atomic_spheres_μB": {"Mn": 3.27}}, "measured": ["Measured: ordered moment 3.69 μB (for Mn, 11 K, neutron powder diffraction).", "Measured: ordered moment 3.69 μB (for Mn, at 11 K, by neutron diffraction, on a powder)."], "ground_state": {"method": "r²SCAN+U", "program": "dft", "energy_above_hull_meV_per_atom": 10, "band_gap_eV": 1.86, "magnetic_order": "antiferromagnetic"}, "notes_on_the_results": {"notes": ["The remaining notes are on the crystal's structure and ground state.", "The crystal lies 10 meV per atom above another structure of this formula, one built by analogy with a form of LiDyO₂, in space group P2_1/c."]}, "run_times": {"this_property": ["HSE06 single point with band energies (16 atoms, 48 k-points, bands at 5 k-points, spin-polarised): 20 s on 16 vCPUs (AMD EPYC)."]}}